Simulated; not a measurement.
{"formula": "LaFeAsO", "space_group": "P4/nmm", "property": "a calculation that gave no result", "of": {"calculation": "spin-polarised G₀W₀", "settings": {"start": "r²SCAN"}}, "method": {"name": "spin-polarised G₀W₀, for the crystal as relaxed in r²SCAN", "program": "VASP 6.6.1"}, "notes": ["The remaining notes are on the crystal's structure and ground state.", "In square sheets of Fe in tetrahedra, r²SCAN gives moments that are too large, and often a gap. Real crystals with such sheets are mostly metals, with smaller moments or, as in FeSe and LiFeAs, no magnetic order.", "r²SCAN can choose the wrong magnetic order, or give one to a crystal that really has none."], "caution": "The crystal's structure or ground state is in some doubt; see the notes after the results.", "structure": {"origin_choice": 2, "cell": {"a": 4.06, "c": 8.882}, "sites": [["La", "2c", 0.25, 0.25, 0.3616], ["Fe", "2a", 0.75, 0.25, 0], ["As", "2c", 0.25, 0.25, 0.8454], ["O", "2b", 0.75, 0.25, 0.5]], "relaxed_in": "r²SCAN", "starting_structure": "a measured one from the Crystallography Open Database"}, "ground_state": {"method": "r²SCAN", "program": "our DFT code", "energy_above_hull_meV_per_atom": 0, "magnetic_order": "antiferromagnetic"}, "notes_on_the_results": {"notes": ["In so large a cell the basis's effect is found with parallel spins, and with those r²SCAN+U left no gap.", "The remaining notes are on the crystal's structure and ground state.", "In its magnetic order, a distortion strains the crystal by up to 1.1%, which is averaged out in the structure that is given."]}, "run_times": {"this_calculation": ["VASP, ground state for G₀W₀, unfinished, 2 runs (8 atoms, 4 k-points): 75 s to 1.7 min each on 16 vCPUs (Intel Xeon)."]}}